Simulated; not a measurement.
{"formula": "Ba2SrCaS4", "space_group": "P2/m", "property": "phonon spectrum", "method": {"name": "harmonic phonons by finite displacements in r²SCAN+rVV10", "program": "The DFT code for the forces and phonopy 4.13 for the interpolation, with our own scripts for the force constants and sums", "known_error": "In our tests of r²SCAN on insulators without moments, the highest optical frequency at Γ, without any longitudinal shift, was typically 1.3% from the measured one (91 crystals) and the entropy at 298 K 1.2% (62), with nine in ten within about 6 and 4%, but one soft polar mode was 30% too low."}, "notes": ["The force constants are from frozen waves at 8 distinct wavevectors, on a superlattice that is at least 8 Å across.", "The LO–TO splitting is from Born charges and ε∞ found by perturbation theory with r²SCAN.", "The optical frequencies at Γ are without the shift of the longitudinal modes.", "On a superlattice under 10 Å across the displacements may be off by 5% or more, since it has few of the long waves on which they rest.", "The sums over the modes are given whether or not the crystal survives to each temperature, and leave out anharmonicity and thermal expansion.", "An instability between the calculated wavevectors could be missed, as could a weak one to a uniform strain.", "The Debye temperature is that of a Debye spectrum with the same mean frequency, and can lie far from the usual one, which rests on the sound waves.", "The dispersion's lines are in the reciprocal axes of the conventional cell, and run from Γ up to the wave that doubles the primitive cell. A point with * is interpolated, which is least sure for the lowest branches, and can make a real mode imaginary. At ζ = 0 the longitudinal modes have their shift for that direction. On a superlattice under 10 Å across, a low mode with * can be off by half or more, as one was in our test of HfVGe.", "Wavevectors q are in the reciprocal axes of the conventional cell.", "The remaining notes are on the crystal's structure and ground state.", "The gap in r²SCAN+rVV10 is typically 20 to 30% too narrow, by our tests."], "values": {"has_imaginary_modes": false, "highest_frequency_cm-1": 292, "optical_frequencies_at_gamma_cm-1": [71, 71, 94, 97, 101, 114, 136, 156, 165, 166, 167, 170, 183, 193, 197, 198, 200, 206, 221, 236, 255], "highest_longitudinal_frequency_at_gamma_cm-1": 292, "frequencies_at_zone_boundary_cm-1": {"q = (1/2, 0, 1/2)": [53, 53, 56, 58, 81, 87, 98, 110, 120, 141, 144, 153, 165, 172, 179, 186, 195, 197, 198, 211, 226, 235, 253, 262], "q = (0, 0, 1/2)": [58, 58, 74, 80, 81, 84, 94, 114, 115, 116, 149, 159, 162, 164, 176, 182, 192, 198, 202, 211, 224, 230, 267, 286], "q = (1/2, 0, 0)": [58, 63, 66, 69, 88, 91, 94, 110, 110, 133, 141, 154, 160, 167, 175, 184, 194, 201, 203, 206, 228, 228, 269, 282], "q = (1/2, 1/2, 1/2)": [67, 70, 71, 74, 95, 97, 102, 117, 129, 154, 163, 167, 167, 178, 181, 185, 190, 198, 200, 204, 217, 219, 235, 254], "q = (1/2, 1/2, 0)": [70, 75, 82, 87, 100, 114, 115, 115, 118, 152, 159, 163, 166, 177, 179, 187, 197, 198, 208, 212, 215, 221, 236, 241], "q = (0, 1/2, 1/2)": [71, 77, 85, 89, 92, 97, 110, 130, 138, 145, 159, 161, 166, 173, 176, 187, 199, 202, 206, 210, 217, 217, 239, 240], "q = (0, 1/2, 0)": [78, 79, 81, 87, 98, 102, 111, 122, 142, 147, 156, 166, 170, 176, 184, 184, 190, 201, 206, 212, 216, 218, 229, 252]}, "dispersion_cm-1": {"(ζ, 0, 0)": {"ζ = 0": [0, 0, 0, 71, 71, 94, 97, 102, 114, 136, 158, 165, 166, 170, 181, 190, 197, 198, 198, 200, 218, 236, 255, 290], "ζ = 1/8*": [19, 19, 27, 71, 73, 94, 97, 103, 113, 136, 157, 164, 165, 171, 176, 192, 196, 196, 199, 201, 218, 238, 256, 290], "ζ = 1/4*": [36, 37, 53, 71, 76, 94, 95, 105, 112, 135, 156, 162, 163, 167, 173, 191, 195, 198, 200, 202, 218, 239, 260, 287], "ζ = 3/8*": [50, 53, 69, 75, 76, 92, 94, 109, 110, 133, 149, 155, 161, 167, 175, 186, 194, 201, 202, 204, 221, 235, 266, 284], "ζ = 1/2": [58, 63, 66, 69, 88, 91, 94, 110, 110, 133, 141, 154, 160, 167, 175, 184, 194, 201, 203, 206, 228, 228, 269, 282]}, "(0, ζ, 0)": {"ζ = 0": [0, 0, 0, 71, 71, 94, 98, 101, 115, 136, 156, 165, 166, 167, 183, 187, 193, 198, 200, 206, 221, 236, 255, 288], "ζ = 1/8*": [25, 33, 47, 73, 80, 94, 100, 102, 123, 134, 156, 167, 167, 169, 180, 191, 191, 201, 201, 203, 220, 231, 250, 286], "ζ = 1/4*": [48, 60, 77, 83, 94, 94, 105, 111, 127, 143, 156, 164, 171, 174, 178, 183, 200, 201, 205, 205, 216, 217, 238, 277], "ζ = 3/8*": [66, 75, 82, 92, 98, 99, 108, 122, 131, 154, 157, 163, 169, 177, 177, 183, 200, 200, 207, 208, 216, 217, 225, 263], "ζ = 1/2": [78, 79, 81, 87, 98, 102, 111, 122, 142, 147, 156, 166, 170, 176, 184, 184, 190, 201, 206, 212, 216, 218, 229, 252]}, "(0, 0, ζ)": {"ζ = 0": [0, 0, 0, 71, 71, 94, 97, 101, 114, 136, 165, 166, 167, 170, 179, 186, 194, 197, 198, 200, 219, 236, 255, 292], "ζ = 1/8*": [18, 19, 28, 71, 73, 94, 96, 102, 114, 136, 164, 164, 168, 171, 176, 185, 194, 196, 199, 200, 219, 238, 256, 292], "ζ = 1/4*": [36, 36, 54, 71, 78, 91, 91, 105, 114, 133, 162, 163, 166, 168, 174, 183, 194, 197, 201, 201, 219, 238, 260, 290], "ζ = 3/8*": [51, 51, 72, 78, 83, 85, 86, 110, 114, 126, 154, 160, 162, 166, 175, 182, 193, 198, 202, 208, 220, 235, 265, 287], "ζ = 1/2": [58, 58, 74, 80, 81, 84, 94, 114, 115, 116, 149, 159, 162, 164, 176, 182, 192, 198, 202, 211, 224, 230, 267, 286]}}, "density_of_states": {"bin_width_cm-1": 20, "percent_of_modes": [0, 1, 3, 12, 11, 7, 6, 8, 14, 14, 13, 6, 4, 2, 1]}, "mean_frequency_cm-1": 155, "mean_frequency_by_element_cm-1": {"Ba": 94, "Sr": 123, "Ca": 159, "S": 192}, "debye_temperature_of_the_mean_frequency_K": 297, "widest_gap_cm-1": 0, "zero_point_energy_meV_per_atom": 28.8, "vibrational_free_energy_meV_per_atom": {"50 K": 28, "100 K": 24, "200 K": 4, "298 K": -27, "600 K": -166, "1000 K": -410}, "vibrational_entropy_J_per_K_mol_atoms": {"50 K": 3.7, "100 K": 12.1, "200 K": 25.9, "298 K": 35.1, "600 K": 52.0, "1000 K": 64.7}, "isochoric_heat_capacity_J_per_K_mol_atoms": {"50 K": 7.7, "100 K": 16.6, "200 K": 22.3, "298 K": 23.7, "600 K": 24.6, "1000 K": 24.8}, "isochoric_specific_heat_at_298_K_J_per_g_K": 0.357, "mean_on_site_force_constant_N_per_m": {"Ba": 84, "Sr": 87, "Ca": 64, "S": 73}, "rms_displacement_along_one_axis_at_298_K_Å": {"Ba": 0.094, "Sr": 0.091, "Ca": 0.101, "S": 0.097}, "rms_displacement_along_one_axis_at_0_K_Å": {"Ba": 0.039, "Sr": 0.042, "Ca": 0.054, "S": 0.055}, "rms_displacement_by_axis_at_298_K_Å": {"Ba": {"a": 0.094, "b": 0.092, "c": 0.096}, "Sr": {"a": 0.094, "b": 0.09, "c": 0.09}, "Ca": {"a": 0.102, "b": 0.104, "c": 0.098}, "S": {"a": 0.098, "b": 0.097, "c": 0.098}}}, "structure": {"cell": {"a": 7.484, "b": 4.322, "c": 7.523, "beta": 109.35}, "sites": [["Ba", "1a", 0, 0, 0], ["Ba", "1e", 0.5, 0.5, 0], ["Sr", "1f", 0, 0.5, 0.5], ["Ca", "1g", 0.5, 0, 0.5], ["S", "2m", 0.2496, 0, 0.7309], ["S", "2n", 0.2631, 0.5, 0.2725]], "relaxed_in": "r²SCAN+rVV10", "starting_structure": "a calculated one from the Alexandria database"}, "ground_state": {"method": "r²SCAN+rVV10", "program": "dft", "energy_above_hull_meV_per_atom": 39, "magnetic_order": "none"}, "notes_on_the_results": {"notes": ["The zone's boundary is listed only where a wave doubles the cell. The softest mode there has 60% of its kinetic energy on Ba, 23% on Sr and 17% on S, and moves the atoms mostly along b. Ba moves furthest.", "The spectrum has no gap wider than 6 cm⁻¹."]}, "run_times": {"this_property": ["r²SCAN+rVV10 single point, 25 runs (8 atoms, 96 k-points): 16 to 22 s each on 4 vCPUs (AMD EPYC), summing to 8.0 min.", "r²SCAN+rVV10 single point, 53 runs (16 atoms, 48 k-points): 8 to 15 s each on 16 vCPUs (AMD EPYC), summing to 11 min.", "r²SCAN DFPT permittivity and Born charges with their ground state (8 atoms, 60 k-points, further k-points of its own for the field's response): 20 s on 16 vCPUs (AMD EPYC).", "phonopy, phonon spectrum and thermal properties from given force constants (8 atoms): 3 s on 4 vCPUs (AMD EPYC).", "phonopy, phonon density of states from given force constants (8 atoms): 2 s on 4 vCPUs (AMD EPYC).", "phonopy, phonon dispersion from given force constants (8 atoms): 2 s on 4 vCPUs (AMD EPYC).", "Together these used 3.5 vCPU-hours."]}}